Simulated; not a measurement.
{"formula": "CaCu8Sn3", "space_group": "P3m1", "property": "electric field gradients and quadrupole couplings", "method": {"name": "r²SCAN", "program": "dft", "known_error": "In our tests on 74 crystals, 83 quadrupole couplings of various elements lay typically 10% from the measured ones, and within 25% four times in five, though small ones can be far off."}, "notes": ["The gradients are for atoms at rest. Vzz is the tensor's principal value of largest size. A coupling is the size of eQVzz/h, for the isotope's tabulated quadrupole moment Q (Stone, IAEA, INDC(NDS)-0833, 2021). A site's number counts its element's sites in the structure's order.", "Spin–orbit coupling is left out, which can move the gradients at and beside Sn. In our tests it moved some heavy elements' by next to nothing, and Bi's in Bi₂Se₃ by over half.", "The remaining notes are on the crystal's structure and ground state.", "r²SCAN puts grey tin, the reference for Sn, about 0.1 eV per atom too far below white tin, the metal (against the real difference in Mehl et al., arXiv:2010.07168). So a metal's formation energy can be about 0.1 eV too high for each Sn atom, as our fit to measured intermetallics also finds, with a wide scatter. That changes its energy above the hull only where elemental Sn is a competing phase."], "caution": "Some of these results are doubtful; see the notes after them.", "structure": {"cell": {"a": 5.081, "c": 8.307}, "sites": [["Ca", "1a", 0, 0, 0], ["Cu", "1b", "1/3", "2/3", 0.0687], ["Cu", "1b", "1/3", "2/3", 0.5651], ["Cu", "3d", 0.1661, 0.8339, 0.3222], ["Cu", "3d", 0.5, 0.5, 0.8097], ["Sn", "1a", 0, 0, 0.6247], ["Sn", "1c", "2/3", "1/3", 0.1224], ["Sn", "1c", "2/3", "1/3", 0.5066]], "relaxed_in": "r²SCAN", "starting_structure": "a calculated one from the Alexandria database"}, "values": {"sites": {"Ca": {"Vzz_1e21_V_per_m2": -0.39, "asymmetry": 0.0, "isotope": "43Ca", "quadrupole_coupling_size_MHz": 0.386, "highest_NQR_line_MHz": 0.083}, "Cu1": {"Vzz_1e21_V_per_m2": -4.51, "asymmetry": 0.0, "Vzz_axis": "along c", "isotope": "63Cu", "quadrupole_coupling_size_MHz": 24.0, "highest_NQR_line_MHz": 12.0}, "Cu2": {"Vzz_1e21_V_per_m2": -5.85, "asymmetry": 0.0, "Vzz_axis": "along c", "isotope": "63Cu", "quadrupole_coupling_size_MHz": 31.1, "highest_NQR_line_MHz": 15.6}, "Cu3": {"Vzz_1e21_V_per_m2": -5.21, "asymmetry": 0.08, "Vzz_axis": "at 44° to its shortest bond (to Cu)", "isotope": "63Cu", "quadrupole_coupling_size_MHz": 27.7, "highest_NQR_line_MHz": 13.9}, "Cu4": {"Vzz_1e21_V_per_m2": -4.47, "asymmetry": 0.51, "Vzz_axis": "at right angles to c", "isotope": "63Cu", "quadrupole_coupling_size_MHz": 23.8, "highest_NQR_line_MHz": 12.4}, "Sn1": {"Vzz_1e21_V_per_m2": -5.15, "asymmetry": 0.0}, "Sn2": {"Vzz_1e21_V_per_m2": 11.1, "asymmetry": 0.0}, "Sn3": {"Vzz_1e21_V_per_m2": -1.68, "asymmetry": 0.0}}}, "ground_state": {"method": "r²SCAN", "program": "dft", "energy_above_hull_meV_per_atom": 126, "magnetic_order": "none"}, "notes_on_the_results": {"notes": ["By Löwdin's projections, Cu1's d orbitals hold 9.78 electrons, and dxy + dx²−y² − (dxz + dyz)/2 − dz² is 0.00, with z along the axis of Vzz; Cu2's d orbitals hold 9.79 electrons, and dxy + dx²−y² − (dxz + dyz)/2 − dz² is −0.02, with z along the axis of Vzz; Cu3's d orbitals hold 9.77 electrons, and dxy + dx²−y² − (dxz + dyz)/2 − dz² is 0.00, with z along the axis of Vzz. These counts move charge from anions to cations, so they compare only between sites with like neighbours, and to about 0.03 electron. A positive imbalance makes Vzz more positive, but uneven p orbitals, which aren't counted, often outweigh it.", "At Ca, Sn1, Sn2 and Sn3, a coarser mesh of k-points may change the gradient by up to a quarter, or by 0.04 × 10²¹ V/m² where it is small."]}, "run_times": {"this_property": ["r²SCAN single point with electric field gradients (12 atoms, 1,352 k-points): 78 s on 16 vCPUs (Intel Xeon).", "r²SCAN single point with electric field gradients (12 atoms, 576 k-points): 1.7 min on 4 vCPUs (Intel Xeon).", "r²SCAN single point (12 atoms, 576 k-points): 2.1 min on 4 vCPUs (Intel Xeon).", "Together these used 36 vCPU-minutes."]}}